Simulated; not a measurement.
{"formula": "La4AsP2Te", "space_group": "P2/m", "property": "optical response and colour of a metal", "method": {"name": "r²SCAN+rVV10", "program": "dft", "known_error": "In our tests on 21 metals, its reflectance near 633 nm missed the measured one by 4 percentage points in the median, but by 19 to 28 in copper, TiN and AuAl₂, and in an earlier test by 38 in VN."}, "notes": ["The spectrum is that of independent particles, without local fields or spin–orbit coupling. The free electrons' damping isn't calculated, but taken as 0.1 eV. The transitions between bands are smeared by 0.1 eV, and their lifetimes, which would smooth peaks and dips, are left out.", "A reflectance is a flat surface's at normal incidence, and the colour is that of its mirror reflection in daylight. They and ε are means over polarisations. The film is free-standing and has that mean ε, and the sunlight is AM1.5G. The sphere is far smaller than the wavelength, and a value for a range is a mean over photon energy.", "r²SCAN+rVV10 misplaces the f levels of La, so the transitions from or to them are unreliable.", "The lowest plasmon is taken as the first energy at which ε₁ rises through zero with an ε₂ under 2, or under 5 if that zero is sharp. The strongest peak of energy loss can lie far higher."], "structure": {"cell": {"a": 7.561, "b": 4.348, "c": 7.599, "beta": 109.27}, "sites": [["La", "2m", 0.2334, 0, 0.7291], ["La", "2n", 0.245, 0.5, 0.2626], ["As", "1a", 0, 0, 0], ["P", "1f", 0, 0.5, 0.5], ["P", "1g", 0.5, 0, 0.5], ["Te", "1e", 0.5, 0.5, 0]], "relaxed_in": "r²SCAN+rVV10", "starting_structure": "a calculated one from the Alexandria database"}, "values": {"unscreened_plasma_energy_of_free_electrons_eV": 3.22, "least_unscreened_plasma_energy_over_polarisations_eV": 3.13, "polarisation_of_plasmon_and_onset": "none, as they are those of the mean ε", "lowest_plasmon_eV": 0.99, "interband_onset_eV": null, "width_of_clear_window_above_plasmon_eV": 0.28, "reflectance_percent": {"450 nm": 32, "550 nm": 30, "633 nm": 30, "650 nm": 30}, "permittivity_at_633_nm": {"ε1": 8.9, "ε2": 6.1}, "interband_ε2": {"0.5 eV": 2.9, "0.75 eV": 0.57, "1 eV": 0.34, "1.25 eV": 0.92, "1.5 eV": 2.3, "2 eV": 6.0, "3 eV": 7.5, "5 eV": 7.6}, "colour_CIELAB": {"L*": 62, "a*": 1, "b*": -2, "C*": 2}, "sunlight_absorbed_by_an_opaque_piece_percent": 67, "daylight_through_a_10_nm_film_percent": 51, "width_of_hyperbolic_range_eV": 0.0, "absorption_of_a_small_sphere_in_water_um2_per_um3": {"400 to 700 nm": 9.5, "700 to 1350 nm": 5.0}, "mean_interband_ε2_from_800_to_2500_nm": 1.1}, "ground_state": {"method": "r²SCAN+rVV10", "program": "dft", "energy_above_hull_meV_per_atom": 15, "magnetic_order": "none"}, "notes_on_the_results": {"notes": ["The free electrons' plasma energy is 3.22 eV (3.3 along b, 3.2 perpendicular to the bc plane and 3.1 along c). With the transitions between bands, the lowest plasmon lies at 0.99 eV, where the mean ε₁ rises through zero and ε₂, with the free electrons' part, is 1.4.", "Up to 8 eV, the mean ε₂ of the transitions between bands has local peaks of 9.9 at 4.2 eV and 9.6 at 6.0 eV. It is already over 1 at 0.3 eV, the lowest energy that is looked at, so no onset is given. But it falls under 1 higher up. Counting only energies below 5 eV, it stays there longest from 0.66 eV, and that stretch ends at 1.27 eV. It stays under 1 from the plasmon up to 1.27 eV, which is a clear window of 0.28 eV.", "Between 0.5 and 5 eV, a small sphere of it in water absorbs with its most prominent peak at 0.88 eV, where its cross-section for each volume is 44 μm² per μm³ and ε is −3.7 + 1.8i for the polarisation that absorbs most. The sphere's plasmon needs ε₁ near −3.5 and a small ε₂.", "From 5.98 eV to 6.14 eV, ε₁ is negative for one polarisation and positive for another. But to count as hyperbolic it has to be larger in size than ε₂ in both, and no such range is 0.05 eV wide. Within that stretch it comes nearest at 6.03 eV, where ε is −0.68 + 9.9i at 17° from c and 0.68 + 9.3i along b."]}, "run_times": {"this_property": ["r²SCAN+rVV10 single point with independent-particle optics (8 atoms, 250 k-points, 157 bands, k·p interpolation between the k-points): 57 s on 16 vCPUs (AMD EPYC)."]}}